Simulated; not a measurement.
{"formula": "Ba2Au4Ge3As", "space_group": "P-4m2", "property": "plasma frequency and Fermi velocity", "method": {"name": "r²SCAN", "program": "The DFT code and BoltzTraP2 26.3.1", "known_error": "In our tests on 28 metals, its plasma frequencies missed the measured ones by 13% in the median and were mostly too high, most of all in the magnets Fe and FeSn, at 1.7 and 2.6 times the measured."}, "notes": ["BoltzTraP2 interpolated the bands from 594 irreducible k-points. The sums over the Fermi surface are at 300 K, without spin–orbit coupling. The plasma frequency is Drude's, unscreened. All electrons are taken to have one mean free path λ, which isn't calculated. Correlations that make electrons heavier are left out."], "structure": {"cell": {"a": 4.676, "c": 10.477}, "sites": [["Ba", "2g", 0, 0.5, 0.2505], ["Au", "1a", 0, 0, 0], ["Au", "1b", 0.5, 0.5, 0], ["Au", "2g", 0, 0.5, 0.6249], ["Ge", "1c", 0.5, 0.5, 0.5], ["Ge", "2g", 0, 0.5, 0.875], ["As", "1d", 0, 0, 0.5]], "relaxed_in": "r²SCAN", "starting_structure": "a calculated one from the Alexandria database"}, "values": {"plasma_frequency_eV": 4.05, "rms_fermi_velocity_1e5_m_per_s": 5.65, "resistivity_times_mean_free_path_1e-16_ohm_m2": 18.7, "lowest_plasma_frequency_eV": 2.23, "highest_plasma_frequency_eV": 4.7, "resistivity_times_mean_free_path_along_best_axis_1e-16_ohm_m2": 14.1, "resistivity_times_mean_free_path_along_worst_axis_1e-16_ohm_m2": 53.5}, "ground_state": {"method": "r²SCAN", "program": "dft", "energy_above_hull_meV_per_atom": 71, "magnetic_order": "none"}, "notes_on_the_results": {"notes": ["The plasma frequency is 4.70 eV in the ab plane and 2.23 along c, with a root mean square of 4.05. On their own k-mesh, these sums have 0.45 states per eV and atom at the Fermi level.", "The resistivity times λ is 14.1 × 10⁻¹⁶ Ω m² in the ab plane and 53.5 along c, with a harmonic mean of 18.7."]}, "run_times": {"this_property": ["r²SCAN single point with band energies (10 atoms, 196 k-points, bands at 40 k-points): 50 s on 4 vCPUs (Intel Xeon).", "r²SCAN single point with band energies, 6 runs (10 atoms, 196 k-points): from 24 s (bands at 105 k-points) to 68 s (bands at 228 k-points) on 16 vCPUs (Intel Xeon), summing to 5.6 min.", "BoltzTraP2, band interpolation and Boltzmann transport, 4 runs (10 atoms): from 4 s (4 bands, 40 irreducible k-points) to 7 s (5 bands, 594 irreducible k-points) on 4 vCPUs (Intel Xeon), summing to 22 s.", "Together these used 95 vCPU-minutes."]}}